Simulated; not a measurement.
{"formula": "Ta5Ge3", "space_group": "I4/mcm", "property": "surface energy and work function", "of": {"face": "(1 0 1)", "termination": "Ta, with Ge at 0.42 Å beneath it as cut"}, "method": {"name": "r²SCAN on a slab", "program": "dft", "known_error": "In our r²SCAN tests, work functions were 0.2 eV too low on average and up to 0.7 (37 faces of 16 crystals), and five elements' mean surface energies within 21% of measurement; compounds' are untested."}, "notes": ["The surface stress is rough: in our test on one face of a metal, it went from 0.8 to 1.9 N/m with the mesh and the thickness.", "The cut breaks 27.9 Ta–Ge (2.68 to 2.96 Å), 26.2 Ta–Ta (2.58 to 3.36 Å) and 1.7 Ge–Ge (2.58 Å) bonds per nm², for the two new faces together.", "The slab is bare and stoichiometric. A learned potential (PET-OMat) chose its cut and starting positions, from which r²SCAN relaxed it. A reconstruction may have been missed, and no other thickness was tried.", "The values leave out spin–orbit coupling."], "structure": {"cell": {"a": 10.106, "c": 5.16}, "sites": [["Ta", "4b", 0, 0.5, 0.25], ["Ta", "16k", 0.0745, 0.2231, 0], ["Ge", "4a", 0, 0, 0.25], ["Ge", "8h", 0.1667, 0.6667, 0]], "relaxed_in": "r²SCAN", "starting_structure": "a calculated one from the Materials Project", "slab": {"atoms": 48, "thickness_A": 13.8, "surface_cell": {"a": 7.6, "b": 7.6, "gamma": 83.4}}}, "values": {"surface_energy_J_per_m2": 1.91, "work_function_eV": 4.22, "tensile_surface_stress_averaged_over_directions_N_per_m": 1.2, "outer_atoms_move_out_from_slab_middle_A": {"Ta": -0.49}}, "ground_state": {"method": "r²SCAN", "program": "dft", "energy_above_hull_meV_per_atom": 21, "magnetic_order": "none"}, "notes_on_the_results": {"notes": ["The remaining notes are on the crystal's structure and ground state.", "The crystal lies 21 meV per atom above another structure of this formula, one from our own calculations in space group I4/mcm too but with its atoms arranged differently.", "Spin–orbit coupling takes the ground state's density of states at the Fermi level from 0.41 to 0.32 per eV per atom."]}, "run_times": {"this_property": ["The learned potential PET-OMat, first guess at the structure, which DFT may not use (16 atoms): 12 s on 4 vCPUs (AMD EPYC).", "The learned potential PET-OMat, screening and relaxations of candidate slabs, 3 runs (at most 112 atoms): from 71 s (1 face) to 3.3 min (12 faces) on 16 vCPUs (AMD EPYC), summing to 6.3 min.", "r²SCAN relaxation in a fixed cell, 4 runs (cell with vacuum): from 47 s (32 atoms, 49 k-points, 5 steps) to 1.9 min (64 atoms, 20 k-points, 7 steps) on 16 vCPUs (AMD EPYC), summing to 4.8 min.", "r²SCAN single point, 3 runs: from 5 s (48 atoms, 64 k-points, cell with vacuum) to 7 s (32 atoms, 480 k-points) on one H100 GPU, summing to 19 s.", "r²SCAN single point, 3 runs: from 71 s (16 atoms, 960 k-points) to 4.7 min (16 atoms, 858 k-points) on 4 vCPUs, summing to 8.7 min.", "r²SCAN single point, 2 runs: 39 s (16 atoms, 1,210 k-points) and 42 s (32 atoms, 121 k-points, cell with vacuum) on 16 vCPUs (AMD EPYC).", "Together these used 3.9 vCPU-hours and 19 s of an H100.", "These runs were for 4 cuts of its faces together."]}}